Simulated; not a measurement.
{"material": "P6₃/mmc Ti₂AlN(0001) on Fd-3m NdPt₂(110)", "family": "joints between two conductors", "design": {"substrate": "NdPt2", "film": "Ti2AlN", "fit": 1}, "method": "One abrupt interface between two stoichiometric slabs in vacuum, at 0 K, with the film strained to the substrate. Indices are on the axes of each space group's standard setting. Each crystal was relaxed beforehand in r²SCAN+rVV10 in VASP. The learned potential PET-MAD ranked its faces and endings, and with D3 chose the arrangement, and but for magnetic metals and some other magnets set the film's thinning and inner displacements and each slab's far face, which DFT holds as they are. r²SCAN+rVV10 in our DFT code (PAW, 480 eV, dipole correction) relaxed up to 6 Å on each side of the interface, and the same atoms of each slab alone, for up to three pairs of endings. The values are those of the pair with the highest work of separation less the cost of its two cuts, which is the potential's less what the bare slabs gain in DFT.", "check_against_measurements": {"summary": "The works were compared with published values for 30 pairs. The 6 pairs of solid elements, whose values rest on estimated surface energies, were 0.27 J/m² off (root mean square), but the 24 of a metal on a carbide, nitride or boride, mostly measured as liquid drops and then raised by 28% (the median by which the solid metals' calculated surface energies exceed their liquids' measured surface tensions), were 1.3 J/m² too high on average, and their differences hardly beat predicting none (1.15 against 1.26 J/m²). The work functions of 41 faces, nearly all of elements, were 0.31 eV off, and 0.11 eV too low on average. Works between other compounds, and the distance, are unchecked. About a fifth of the library was added after this comparison: most of its magnets, ordered alloys and semimetals, every crystal of over 24 atoms, and those with Pr, Nd or a noble gas.", "properties": {"work of separation": {"bar": "missed, with an error in a change of 1.18 J/m², against a bar of 0.45 and 1.44 for predicting no change", "least_change_taken_as_resolved": "1.45 J/m²"}, "contact potential": {"bar": "missed, with an error in a change of 0.41 eV, against a bar of 0.30 and 0.82 for predicting no change", "least_change_taken_as_resolved": "0.45 eV"}}}, "warnings": ["The 4f electrons of Nd are held in the core, as for a trivalent atom, by pslibrary's PAW files with an added f projector that was set by agreement with VASP.", "Nothing tests how far the two crystals would react in time, or whether this interface could be grown. Other faces, endings or oxygen contents can give very different values."], "caution": "Some of these results are doubtful; see the notes after them.", "substrate": {"formula": "NdPt2", "space_group": "Fd-3m", "lattice_lengths_A": [7.74, 7.74, 7.74], "face": "(110)", "cells_in_the_ending": 1, "outer_planes_before_relaxing": "Pt₂, Nd₂Pt₂ at 1.4 Å, Pt₂ at 2.7 Å", "on_the_relaxed_bare_face": "each element's outermost atom lies at a depth of 0.0 Å for Nd and 0.2 Å for Pt", "bare_work_function_eV": 3.64}, "film": {"formula": "Ti2AlN", "space_group": "P6_3/mmc", "lattice_lengths_A": [2.975, 2.975, 13.605], "face": "(0001)", "cells_in_the_ending": 1, "outer_planes_before_relaxing": "Ti, N at 1.2 Å, Ti at 2.3 Å", "on_the_relaxed_bare_face": "each element's outermost atom lies at a depth of 0.0 Å for Ti, 1.1 Å for N and 4.5 Å for Al", "note": "The lattice lengths are the unstrained crystal's, and the bare levels the strained film's.", "bare_work_function_eV": 4.88}, "fit": "11 cells of Ti₂AlN(0001) on 2 of NdPt₂(110), with [5-4-10] along [001], in 84.7 Å² and 148 atoms; the film is strained by +3.5% and −2.9% in the plane and −0.1% along its normal", "values": {"work_of_separation_J_per_m2": 4.2, "shortest_distance_across_A": 2.39, "contact_potential_eV": 1.24}, "standard_errors": {}, "definitions": {"work_of_separation_J_per_m2": "The energy to part the interface into two relaxed slabs, with the film still strained.", "shortest_distance_across_A": "The shortest distance between an atom of the substrate and one of the film.", "contact_potential_eV": "The film's work function less the substrate's, on the bare faces that join."}, "search": ["the learned potential PET-MAD, with D3's dispersion, relaxed 64 placings of 6 pairs of endings, and has a work of separation of 4.50 J/m² for this one", "NdPt₂ ends, before relaxing and in one cell of its face, in Pt₂, Nd₂Pt₂ at 1.4 Å, Pt₂ at 2.7 Å", "Ti₂AlN ends, before relaxing and in one cell of its face, in Ti, N at 1.2 Å, Ti at 2.3 Å", "the potential has no spin, and was given La in place of Nd"], "other_endings": ["in the same DFT with NdPt₂ ending in Pt, Nd₂Pt₂ at 1.4 Å, Pt₂ at 2.7 Å (the cut goes through a plane of Pt₂, and leaves it partly filled, with Pt), which ranks 0.56 J/m² behind: contact potential +0.91 eV and work of separation 3.58 J/m², with a bare work function of 3.97 eV for NdPt₂ and Ti–Pt nearest across (its joined cell's furthest atom, of Pt, moved 0.63 Å)", "in the same DFT with Ti₂AlN ending in Al, Ti at 2.2 Å, which ranks 0.63 J/m² behind: contact potential +0.49 eV and work of separation 3.57 J/m², with a bare work function of 4.13 eV for Ti₂AlN and Al–Pt nearest across (its joined cell's furthest atom, of Al, moved 0.80 Å; less sure, for a rearranged bare slab)"], "bonding": "shortest distance across 2.39 Å (Ti–Pt, the film's atom first); contacts within 1.17 times their covalent radii and 0.7 Å of both atoms' shortest: Ti–Pt 24.8 per nm² at 2.39–3.31 Å, Ti–Nd 2.4 per nm² at 3.28–3.36 Å", "structure": {"cell_A": [[0.0, 7.74, 0.0], [-10.946, 0.0, 0.0], [0.0, 0.0, 40.32]], "symbols": "Nd Nd Pt Pt Pt Pt Nd Nd Pt Pt Pt Pt Nd Nd Pt Pt Pt Pt Nd Nd Pt Pt Pt Pt Nd Nd Pt Pt Pt Pt Nd Nd Pt Pt Pt Pt Nd Nd Pt Pt Pt Pt Nd Nd Pt Pt Pt Pt Nd Nd Pt Pt Pt Pt Nd Nd Pt Pt Pt Pt Al Ti N Ti Al Ti N Ti Al Ti N Ti Al Ti N Ti Al Ti N Ti Al Ti N Ti Al Ti N Ti Al Ti N Ti Al Ti N Ti Al Ti N Ti Al Ti N Ti Al Ti N Ti Al Ti N Ti Al Ti N Ti Al Ti N Ti Al Ti N Ti Al Ti N Ti Al Ti N Ti Al Ti N Ti Al Ti N Ti Al Ti N Ti Al Ti N Ti", "substrate_atoms": 60, "positions_from_the_learned_potential_A": [[-5.47, 6.03, 7.31], [-2.74, 3.66, 7.33], [-1.36, 0.97, 7.86], [-4.1, 0.97, 7.86], [-2.73, 6.48, 8.51], [-5.47, 3.2, 8.51], [-2.73, 2.0, 10.32], [-5.47, 7.67, 10.33], [-4.1, 4.83, 10.19], [-1.36, 4.84, 10.19], [-5.47, 2.92, 11.61], [-2.73, 6.75, 11.62], [-5.47, 5.8, 13.02], [-2.74, 3.87, 13.02], [-1.37, 0.97, 13.02], [-4.1, 0.97, 13.02], [-2.74, 6.77, 14.38], [-5.47, 2.9, 14.38], [-2.74, 1.96, 15.84], [-5.46, 7.74, 15.81], [-4.11, 4.81, 15.8], [-1.37, 4.85, 15.78], [-5.44, 2.73, 17.14], [-2.81, 6.83, 17.13], [-5.4, 6.04, 18.65], [-2.84, 3.74, 18.71], [-1.42, 1.03, 18.52], [-4.15, 1.07, 19.35], [-2.4, 6.66, 19.79], [-5.73, 3.31, 19.77], [-10.94, 6.03, 7.31], [-8.21, 3.66, 7.33], [-6.84, 0.97, 7.86], [-9.58, 0.97, 7.86], [-8.21, 6.48, 8.51], [-10.95, 3.2, 8.51], [-8.2, 2.0, 10.32], [-10.94, 7.67, 10.33], [-9.57, 4.83, 10.19], [-6.83, 4.84, 10.19], [-10.94, 2.92, 11.61], [-8.21, 6.75, 11.62], [0.0, 5.8, 13.02], [-8.21, 3.87, 13.02], [-6.84, 0.97, 13.02], [-9.58, 0.97, 13.02], [-8.21, 6.77, 14.38], [0.0, 2.9, 14.38], [-8.19, 1.89, 15.72], [-0.01, 7.73, 15.85], [-9.55, 4.84, 15.78], [-6.84, 4.82, 15.82], [-10.91, 2.81, 17.06], [-8.17, 6.89, 17.15], [-10.91, 5.74, 18.54], [-8.31, 3.41, 18.58], [-6.98, 0.81, 19.54], [-9.71, 0.61, 19.48], [-8.18, 6.01, 19.71], [-0.13, 3.03, 19.74], [-7.09, 0.79, 33.01], [-8.41, 7.39, 30.78], [-6.75, 6.93, 29.61], [-7.08, 0.84, 28.45], [-8.4, 7.43, 26.25], [-7.07, 0.82, 24.04], [-6.75, 6.92, 22.86], [-8.41, 7.45, 21.72], [-9.08, 2.9, 33.01], [-10.4, 1.76, 30.78], [-8.74, 1.3, 29.61], [-9.07, 2.95, 28.45], [-10.39, 1.8, 26.25], [-9.06, 2.97, 24.04], [-8.72, 1.32, 22.91], [-10.37, 1.77, 21.78], [-8.09, 5.71, 33.01], [-9.4, 4.58, 30.78], [-7.74, 4.12, 29.61], [-8.07, 5.77, 28.45], [-9.39, 4.62, 26.25], [-8.08, 5.77, 24.01], [-7.75, 4.11, 22.87], [-9.43, 4.58, 21.69], [-1.12, 2.19, 33.01], [-2.44, 1.06, 30.78], [-0.78, 0.6, 29.61], [-1.11, 2.25, 28.45], [-2.43, 1.1, 26.25], [-1.11, 2.24, 24.02], [-0.8, 0.62, 22.83], [-2.47, 1.07, 21.58], [-0.13, 5.01, 33.01], [-1.44, 3.87, 30.78], [-10.73, 3.41, 29.61], [-0.11, 5.06, 28.45], [-1.43, 3.91, 26.25], [-0.11, 5.09, 24.04], [-10.73, 3.43, 22.94], [-1.42, 3.94, 21.76], [-10.08, 0.08, 33.01], [-0.45, 6.69, 30.78], [-9.73, 6.23, 29.61], [-10.06, 0.14, 28.45], [-0.44, 6.73, 26.25], [-10.07, 0.14, 24.03], [-9.74, 6.24, 22.85], [-0.48, 6.73, 21.73], [-4.11, 1.49, 33.01], [-5.42, 0.36, 30.78], [-3.76, 7.64, 29.61], [-4.09, 1.54, 28.45], [-5.41, 0.4, 26.25], [-4.09, 1.53, 24.03], [-3.76, 7.64, 22.86], [-5.42, 0.35, 21.67], [-3.11, 4.3, 33.01], [-4.43, 3.17, 30.78], [-2.77, 2.71, 29.61], [-3.1, 4.36, 28.45], [-4.42, 3.21, 26.25], [-3.09, 4.35, 24.06], [-2.73, 2.69, 22.9], [-4.38, 3.14, 21.81], [-2.12, 7.12, 33.01], [-3.43, 5.98, 30.78], [-1.77, 5.52, 29.61], [-2.1, 7.17, 28.45], [-3.42, 6.02, 26.25], [-2.11, 7.2, 24.02], [-1.78, 5.56, 22.92], [-3.48, 5.94, 21.82], [-6.1, 3.6, 33.01], [-7.41, 2.47, 30.78], [-5.75, 2.01, 29.61], [-6.08, 3.66, 28.45], [-7.4, 2.51, 26.25], [-6.09, 3.64, 24.05], [-5.75, 1.98, 22.89], [-7.38, 2.44, 21.76], [-5.1, 6.42, 33.01], [-6.42, 5.28, 30.78], [-4.76, 4.82, 29.61], [-5.09, 6.47, 28.45], [-6.41, 5.32, 26.25], [-5.11, 6.46, 24.04], [-4.79, 4.78, 22.92], [-6.45, 5.23, 21.7]], "relaxed_positions_A": [[-5.47, 6.03, 7.31], [-2.74, 3.66, 7.33], [-1.36, 0.97, 7.86], [-4.1, 0.97, 7.86], [-2.73, 6.48, 8.51], [-5.47, 3.2, 8.51], [-2.73, 2.0, 10.32], [-5.47, 7.67, 10.33], [-4.1, 4.83, 10.19], [-1.36, 4.84, 10.19], [-5.47, 2.92, 11.61], [-2.73, 6.75, 11.62], [-5.47, 5.8, 13.02], [-2.74, 3.87, 13.02], [-1.37, 0.97, 13.02], [-4.1, 0.97, 13.02], [-2.74, 6.77, 14.38], [-5.47, 2.9, 14.38], [-2.73, 1.97, 15.79], [-5.46, 7.73, 15.77], [-4.13, 4.81, 15.77], [-1.38, 4.84, 15.76], [-5.45, 2.74, 17.11], [-2.81, 6.8, 17.09], [-5.43, 6.06, 18.6], [-2.89, 3.78, 18.68], [-1.46, 1.07, 18.33], [-4.16, 1.05, 19.19], [-2.35, 6.73, 19.72], [-5.75, 3.32, 19.7], [-10.94, 6.03, 7.31], [-8.21, 3.66, 7.33], [-6.84, 0.97, 7.86], [-9.58, 0.97, 7.86], [-8.21, 6.48, 8.51], [-10.95, 3.2, 8.51], [-8.2, 2.0, 10.32], [-10.94, 7.67, 10.33], [-9.57, 4.83, 10.19], [-6.83, 4.84, 10.19], [-10.94, 2.92, 11.61], [-8.21, 6.75, 11.62], [0.0, 5.8, 13.02], [-8.21, 3.87, 13.02], [-6.84, 0.97, 13.02], [-9.58, 0.97, 13.02], [-8.21, 6.77, 14.38], [0.0, 2.9, 14.38], [-8.18, 1.89, 15.66], [-0.02, 7.73, 15.81], [-9.56, 4.86, 15.75], [-6.85, 4.81, 15.81], [-10.87, 2.83, 17.02], [-8.18, 6.91, 17.09], [-10.9, 5.7, 18.48], [-8.35, 3.39, 18.53], [-6.98, 0.83, 19.42], [-9.74, 0.6, 19.4], [-8.19, 6.02, 19.63], [-0.23, 2.98, 19.66], [-7.06, 0.83, 32.95], [-8.38, 7.44, 30.72], [-6.72, 6.98, 29.56], [-7.05, 0.89, 28.4], [-8.37, 7.48, 26.19], [-7.05, 0.85, 23.96], [-6.72, 6.95, 22.76], [-8.38, 7.46, 21.64], [-9.05, 2.94, 32.95], [-10.37, 1.81, 30.72], [-8.71, 1.35, 29.56], [-9.04, 3.0, 28.4], [-10.36, 1.85, 26.19], [-9.04, 2.99, 23.97], [-8.7, 1.34, 22.83], [-10.34, 1.81, 21.69], [-8.06, 5.76, 32.95], [-9.38, 4.62, 30.72], [-7.72, 4.16, 29.56], [-8.05, 5.81, 28.4], [-9.36, 4.67, 26.19], [-8.06, 5.79, 23.94], [-7.73, 4.14, 22.78], [-9.39, 4.61, 21.61], [-1.09, 2.24, 32.95], [-2.41, 1.11, 30.72], [-0.75, 0.65, 29.56], [-1.08, 2.3, 28.4], [-2.4, 1.15, 26.19], [-1.09, 2.26, 23.95], [-0.76, 0.64, 22.75], [-2.44, 1.09, 21.49], [-0.1, 5.06, 32.95], [-1.41, 3.92, 30.72], [-10.7, 3.46, 29.56], [-0.09, 5.11, 28.4], [-1.4, 3.96, 26.19], [-0.09, 5.11, 23.97], [-10.72, 3.45, 22.86], [-1.4, 3.96, 21.67], [-10.05, 0.13, 32.95], [-0.42, 6.74, 30.72], [-9.71, 6.28, 29.56], [-10.04, 0.18, 28.4], [-0.41, 6.78, 26.19], [-10.04, 0.16, 23.95], [-9.71, 6.26, 22.78], [-0.46, 6.74, 21.63], [-4.08, 1.54, 32.95], [-5.39, 0.4, 30.72], [-3.74, 7.68, 29.56], [-4.07, 1.59, 28.4], [-5.38, 0.44, 26.19], [-4.07, 1.55, 23.95], [-3.74, 7.66, 22.76], [-5.39, 0.38, 21.56], [-3.08, 4.35, 32.95], [-4.4, 3.22, 30.72], [-2.74, 2.76, 29.56], [-3.07, 4.41, 28.4], [-4.39, 3.26, 26.19], [-3.07, 4.37, 23.98], [-2.71, 2.73, 22.8], [-4.37, 3.19, 21.71], [-2.09, 7.17, 32.95], [-3.4, 6.03, 30.72], [-1.75, 5.57, 29.56], [-2.08, 7.22, 28.4], [-3.39, 6.07, 26.19], [-2.09, 7.23, 23.95], [-1.76, 5.58, 22.84], [-3.45, 5.97, 21.7], [-6.07, 3.65, 32.95], [-7.38, 2.51, 30.72], [-5.73, 2.05, 29.56], [-6.06, 3.7, 28.4], [-7.37, 2.55, 26.19], [-6.07, 3.66, 23.98], [-5.72, 2.01, 22.8], [-7.35, 2.47, 21.67], [-5.07, 6.46, 32.95], [-6.39, 5.33, 30.72], [-4.73, 4.87, 29.56], [-5.06, 6.52, 28.4], [-6.38, 5.37, 26.19], [-5.08, 6.49, 23.96], [-4.76, 4.82, 22.84], [-6.41, 5.25, 21.62]], "largest_force_eV_per_A": 0.048}, "notes_on_the_results": {"warnings": ["Alone, the slab of NdPt₂ has rearranged, moving an atom of Nd by 1.5 Å. Its bare levels are that slab's, and the work is measured against it."]}, "run_times": ["structure search with the learned potential PET-MAD and D3 (148 atoms): 282 s on 16 vCPUs (AMD EPYC).", "r²SCAN+rVV10 relaxation of a slab in our DFT code, 7 runs (60 to 148 atoms): 95 to 1,312 s each on 16 vCPUs (Intel Xeon).", "r²SCAN+rVV10 single point of a slab in our DFT code, 7 runs (60 to 148 atoms): 101 to 605 s each on 16 vCPUs (Intel Xeon)."]}